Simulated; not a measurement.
{"formula": "C35H24N2O14Rh2", "space_group": "P-1", "property": "effective masses", "method": {"name": "r²SCAN+rVV10 without spin–orbit coupling or phonons, as the bare bands' conductivity masses, averaged over each edge's carriers at 300 K", "program": "The DFT code and BoltzTraP2 26.3.1", "known_error": "We have no test on the edges of a gap that may lie between d levels, whose masses depend strongly on the functional."}, "notes": ["A carrier's mass is the harmonic mean over directions.", "The distance to the next band is the least at one k-point, among the states within 0.1 eV of the edge.", "Values are capped at 50 mₑ. A heavier mass is only rough, and the interpolation's noise can make it far too light.", "Coordinates of k are in the reciprocal axes of the conventional cell.", "The remaining notes are on the crystal's structure and ground state.", "In our tests on compounds of Rh, Ir, Pd, Pt or Au with oxygen or a halogen, the gap in r²SCAN+rVV10 was typically 30 to 50% narrower than HSE06's, which may itself be too wide."], "caution": "Some of these results are doubtful; see the notes after them.", "values": {"electron_mass_mₑ": 2.4, "electron_masses_by_direction_mₑ": {"along a": 0.85, "at 24° from [1−1−1]": 36, "at 18° from the normal to the ab plane": "over 50"}, "electron_density_of_states_mass_mₑ": 4.4, "effective_density_of_conduction_states_at_300_K_per_cm3": 2.3e+20, "conduction_bottom_at": "zone-boundary point k = (0, 0.5, 0.5)", "distance_to_the_next_conduction_band_eV": 0.39, "hole_mass_mₑ": 2.3, "hole_masses_by_direction_mₑ": {"along a": 0.75, "across that direction": "over 50"}, "hole_density_of_states_mass_mₑ": 6.9, "effective_density_of_valence_states_at_300_K_per_cm3": 4.5e+20, "valence_top_at": "zone-boundary point k = (0, 0, 0.5)", "distance_to_the_next_valence_band_eV": 0.03}, "structure": {"cell": {"a": 9.446, "b": 10.085, "c": 10.994, "alpha": 69.97, "beta": 66.11, "gamma": 62.95}, "sites": [["N", "2i", 0.1487, 0.4863, 0.5072], ["H", "2i", -0.0082, 0.3981, 0.3339], ["H", "2i", -0.0059, 0.9043, 0.6265], ["H", "2i", 0.0503, 0.7083, 0.2607], ["H", "2i", 0.1812, 0.8464, 0.2991], ["H", "2i", 0.2126, 0.0881, 0.1493], ["H", "2i", 0.2643, 0.3739, 0.3464], ["H", "2i", 0.2471, 0.2196, 0.9098], ["H", "2i", 0.2566, 0.1941, 0.6899], ["H", "2i", 0.3642, 0.6741, 0.0872], ["H", "2i", 0.3902, 0.0749, 0.272], ["H", "2i", 0.3988, 0.8045, 0.8463], ["H", "2i", 0.4298, 0.9481, 0.6122], ["Rh", "2i", 0.3769, 0.4897, 0.5041], ["C", "1a", 0, 0, 0], ["C", "2i", 0.0033, 0.5566, 0.5922], ["C", "2i", 0.0478, 0.8937, 0.316], ["C", "2i", 0.0264, 0.1856, 0.704], ["C", "2i", 0.0492, 0.9687, 0.6415], ["C", "2i", 0.1314, 0.5721, 0.9904], ["C", "2i", 0.1455, 0.4297, 0.415], ["C", "2i", 0.1985, 0.1299, 0.678], ["C", "2i", 0.2214, 0.9111, 0.6172], ["C", "2i", 0.3054, 0.1398, 0.0984], ["C", "2i", 0.2958, 0.9932, 0.6338], ["C", "2i", 0.3242, 0.2135, 0.964], ["C", "2i", 0.3242, 0.7621, 0.5751], ["C", "2i", 0.4053, 0.1329, 0.1667], ["C", "2i", 0.4439, 0.2802, 0.8967], ["C", "2i", 0.4556, 0.7273, 0.0346], ["C", "2i", 0.4632, 0.3601, 0.7531], ["C", "2i", 0.4757, 0.8002, 0.8998], ["O", "2i", 0.0311, 0.8863, 0.9728], ["O", "2i", 0.0951, 0.5999, 0.8929], ["O", "2i", 0.1675, 0.5452, 0.0878], ["O", "2i", 0.2483, 0.6939, 0.5619], ["O", "2i", 0.3565, 0.3791, 0.7004], ["O", "2i", 0.4143, 0.5962, 0.3064], ["O", "2i", 0.4802, 0.7135, 0.5557]], "relaxed_in": "r²SCAN+rVV10", "starting_structure": "a measured one from the Crystallography Open Database"}, "ground_state": {"method": "r²SCAN+rVV10", "program": "dft", "energy_above_hull_meV_per_atom": 208, "magnetic_order": "none"}, "notes_on_the_results": {"notes": ["Electrons, whose edge lies at the zone-boundary point k = (0, 0.5, 0.5): 0.85 mₑ along a, 36.0 at 24° from [1−1−1] and 63 at 18° from the normal to the ab plane, with a harmonic mean of 2.45. Their density-of-states mass, with all bands and valleys, is 4.38 mₑ. At the edge's own wavevector, the next band lies 0.51 eV higher. Among the states within 0.1 eV of the edge, that vertical distance falls to about 0.39 eV.", "The valence band comes within 0.02 eV of its top at the zone-boundary point k = (0, 0.5, 0.5) too.", "Holes, whose edge lies at the zone-boundary point k = (0, 0, 0.5): 0.75 mₑ along a and over 1600 across that direction, with a harmonic mean of 2.26. Their band comes within 0.02 eV of that edge at the zone-boundary point k = (0, 0.5, 0.5), where the gap counts as direct. Their density-of-states mass, with all bands and valleys, is 6.87 mₑ. At the edge's own wavevector, the next band lies 0.10 eV lower. Among the states within 0.1 eV of the edge, that vertical distance falls to about 0.03 eV.", "The gap of these bands, 1.65 eV, is well under HSE06's with spin–orbit coupling, 2.77, but HSE06 can overstate the gaps of such compounds, so either may be the nearer."]}, "run_times": {"this_property": ["r²SCAN+rVV10 single point with band energies, 6 runs (77 atoms, 12 k-points): from 11 s (bands at 1 k-point) to 2.2 min (bands at 270 k-points) on 16 vCPUs, summing to 7.3 min.", "BoltzTraP2, band interpolation and Boltzmann transport (77 atoms, 5 bands, 568 irreducible k-points): 4 s on 4 vCPUs (AMD EPYC).", "Together these used 2.0 vCPU-hours."]}}